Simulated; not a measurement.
{"formula": "V6FeCo", "space_group": "P4/mmm", "property": "magnetic ground state among collinear orders", "method": {"name": "r²SCAN", "program": "dft", "known_error": "On metals of V to Ni other than oxides and halides in our tests, it told rightly whether a magnet has a net moment or is an antiferromagnet in 82 of 96, made strong magnets' net moments 14% too large on average, and gave moments to 13 of 22 that have no magnetic order. Its competing phases and elements may have used any of our builds. Put on one zero, their energies agreed within 0.13 meV per atom in nine of ten, but about one magnetic run in fifty ended in another state."}, "notes": ["The moments are spins alone, and a site's is that within a sphere whose radius is about 0.4 of its atom's shortest bond.", "A label such as V1 counts that element's sites, in the structure's order.", "Moments that are too large can reverse the polarisation's sign, as they do in iron.", "r²SCAN puts the magnetic metals Cr, Fe and Co too low in energy beside many of their compounds, so one that has been made can seem unstable, most of all where that element is among its competing phases.", "In our tests r²SCAN made most magnetic metals' net moments too large, a few by over half. A weak moment can be several times too large, and even a large one may not be real."], "caution": "Some of these results are doubtful; see the notes after them.", "structure": {"cell": {"a": 4.127, "c": 5.838}, "sites": [["V", "1a", 0, 0, 0], ["V", "1d", 0.5, 0.5, 0.5], ["V", "4i", 0, 0.5, 0.2492], ["Fe", "1b", 0, 0, 0.5], ["Co", "1c", 0.5, 0.5, 0]], "relaxed_in": "r²SCAN", "starting_structure": "a calculated one from the Open Quantum Materials Database"}, "values": {"magnetic_order": "ferrimagnetic", "kind_of_order_is_decided_in_this_method": false, "net_moment_μB_per_formula_unit": 0.77, "magnetisation_T": 0.09, "site_moments_μB": {"V1": 0.71, "V2": 0.98, "V3": -0.52, "Fe": 1.82, "Co": -0.6}, "spin_polarisation_at_fermi_level_percent": -52, "list_of_orders": [{"order": "parallel spins on V1, V2 and Fe with V3 and Co opposed", "energy_meV_per_magnetic_atom": -0.7}, {"order": "spins opposed in all of the V2–V3 pairs at 2.52 Å, all of the Co–V3 pairs at 2.53 Å, none of the Co–V1 pairs at 2.92 Å and none of the Fe–Fe pairs at 4.13 Å (1.1 μB on Co)", "energy_meV_per_magnetic_atom": 0}, {"order": "spins opposed in half of the Co–V1 pairs at 2.92 Å and all of the Fe–Fe pairs at 4.13 Å (0.2 μB on only 1/3 of the V, 1.2 μB on Fe and 0.9 μB on Co)", "energy_meV_per_magnetic_atom": 18.8}]}, "ground_state": {"method": "r²SCAN", "program": "dft", "energy_above_hull_meV_per_atom": 55}, "notes_on_the_results": {"notes": ["By their coarse meshes of k-points, the list's energies can be several meV off.", "The polarisation is averaged over about 0.1 eV, and is negative since it favours the minority spin.", "Another structure of this formula, one built by analogy with a form of V₆FeNi, in space group Pm-3, lies 51 meV per atom below the crystal.", "The magnetic order is undecided, since the lowest states are too close to rank with confidence. One of them has a net moment of 1.1 μB per formula unit, and the values are for another. Spins are opposed in all of the V1–V3 pairs at 2.53 Å and in all of the Fe–V3 pairs at 2.53 Å.", "This is the lowest state found from 72 collinear starts. The list's distances and energies, per V or Fe or Co atom, are from rougher runs with fewer k-points, on the structure relaxed from parallel spins. With the two compared states relaxed and with the full k-points, the best other state whose large spins aren't parallel lies 1.7 meV per V or Fe or Co atom higher. The list leaves out further states, from +21 up."]}}